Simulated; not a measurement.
{"formula": "Lu2WO6", "space_group": "P2_12_12_1", "property": "point defect", "of": {"defect": "Lu on W's site"}, "method": {"name": "HSE06 supercell at one k-point, with the atoms held where r²SCAN left them after a search in PBEsol, and corrected for its size", "program": "VASP 6.6.1, with our DFT code for the band gap and the permittivities, and pydefect 0.10.1 for the correction", "known_error": "This sort of defect wasn't checked systematically, but donors' levels deeper than 0.1 eV were 0.3 eV from measured ones on average, and anion vacancies' 0.5 eV; it binds localised holes less deeply than our study in r²SCAN, by up to 2 eV in the widest gaps."}, "notes": ["Charges from +3 to −3 were calculated, in a supercell of 72 atoms whose images lie 10.3 Å apart. There, at one mean-value k-point, away from Γ, VASP relaxed 30 defect structures with PBEsol, and then, with r²SCAN, the best at each charge that the defect held. A relaxation stops, often at its first step in the second functional, once it is predicted to gain under 4 meV more in the first or 8 meV in the second, and that gain is counted. One that runs out of steps may have up to 50 meV left. The size correction (after Kumagai and Oba) uses a static permittivity of 17.1 to 19.3 by axis.", "Only the nearest neighbours are listed, so longer bonds may be left out.", "In such a compound of W, HSE06's gap may be too wide as well as too narrow, and the levels' depths err with it.", "The remaining notes are on the crystal's structure and ground state.", "In a wide-gap oxide of Ti, V, Nb, Ta, Mo or W, the gap in r²SCAN is typically 0 to 15% below the measured edge of absorption, by our tests.", "With spin–orbit coupling a gap in r²SCAN is usually too narrow, so it needn't be nearer the real one than the gap without."], "caution": "Some of these results are doubtful; see the notes after them.", "structure": {"cell": {"a": 5.135, "b": 8.94, "c": 9.753}, "sites": [["Lu", "4a", 0.0147, 0.1038, 0.4674], ["Lu", "4a", 0.04, 0.2194, 0.8736], ["W", "4a", 0.0376, 0.4948, 0.3448], ["O", "4a", 0.09, 0.8421, 0.032], ["O", "4a", 0.1778, 0.6381, 0.8182], ["O", "4a", 0.1776, 0.9543, 0.302], ["O", "4a", 0.1975, 0.6412, 0.2345], ["O", "4a", 0.2345, 0.1155, 0.0699], ["O", "4a", 0.2468, 0.5896, 0.4955]], "relaxed_in": "r²SCAN", "starting_structure": "a calculated one from the Alexandria database"}, "values": {"host_band_gap_eV": 4.97, "stable_charges": null, "transition_levels": [{"charges": "0/-1", "above_valence_band_eV": null, "below_conduction_band_eV": null}, {"charges": "-1/-2", "above_valence_band_eV": null, "below_conduction_band_eV": null}, {"charges": "-2/-3", "above_valence_band_eV": null, "below_conduction_band_eV": null}]}, "ground_state": {"method": "r²SCAN", "program": "our DFT code", "energy_above_hull_meV_per_atom": 25, "magnetic_order": "none"}, "notes_on_the_results": {"notes": ["VASP then ran HSE06 on three of the defect's structures and on the perfect cell, with the atoms held. Those are the states that were stable in r²SCAN or might become so, and the hybrid hasn't tested any other charge. The valence-band top is the perfect cell's highest level, moved by r²SCAN's step from its k-point to the true top, and the gap of 5.0 eV is HSE06's by our DFT code. These values leave out spin–orbit coupling, which narrows the ground state's gap by 0.15 eV.", "The study in r²SCAN has these doubts. At a charge of −2 the hole settles on Lu, whose 4f levels r²SCAN puts too high, so that charge's energy and levels aren't settled. Whether a charge more positive than −2 is stable isn't known, since that turns on an energy that this method can't give. The hybrid ran only on its structures, so a level beside a charge of −2 isn't settled here either.", "As the Fermi level rises through the gap, the defect's charge seems to go from 0 to −1, then −2, then −3. (0/−1) isn't settled: at a charge of 0, a further hole may well be held like the one before it, but this method can't show by how much. (−1/−2) isn't settled: at a charge of −1, a further hole may well be held like the one before it, but this method can't show by how much. (−2/−3) isn't settled, and came out 1.92 eV above the valence-band top and 3.04 eV below the conduction-band bottom. It isn't known whether the defect can turn positive.", "Counting from the valence-band top, the study from r²SCAN's energies, in the same gap, has (0/−1) not settled; (−1/−2) not settled; (−2/−3) at 2.46 eV. That study's energy at a charge of −2 isn't plain r²SCAN's, whose self-interaction tends to spread a carrier. The trapped hole's energy is taken from its orbital, as calculated in the same structure without that carrier. Not all of that study's levels are settled.", "At a charge of −3, it has 6 O at 2.08 to 2.23 Å, where W had 6 O at 1.84 to 2.01 Å. At a charge of −2, with one unpaired electron and 48% of the atoms' spin on one O, it has 6 O at 2.07 to 2.21 Å, where W had 6 O at 1.84 to 2.01 Å.", "At a charge of −2, HSE06 leaves a force of 1.0 eV/Å, net of any in the perfect cell, on an atom, so that state might gain up to some tenths of an eV by relaxing. With self-interaction taken out, the study in r²SCAN traps a hole 2.46 eV from the valence-band top, at a charge of −2. Methods can differ by half an eV or more on such a carrier, even on one structure.", "At a charge of +3 at least one starting structure didn't settle, or rearranged the whole cell, and is left out.", "The remaining notes are on the crystal's structure and ground state.", "The crystal lies 25 meV per atom above another structure of this formula, a measured one (COD 7712111) in space group P2/c.", "The ground state's band edges weren't searched for again with spin–orbit coupling, so its gap with that may be too wide."]}, "run_times": {"this_property": ["Our DFT code, r²SCAN single point (36 atoms, 24 k-points): 34 s on 4 vCPUs (AMD EPYC).", "Our DFT code, HSE06 single point with band energies (36 atoms, 18 k-points, bands at 3 k-points): 5.7 min on 16 vCPUs (AMD EPYC).", "Our DFT code, r²SCAN single point with band energies (36 atoms, 54 k-points, bands at 4 k-points): 16 s on 16 vCPUs (AMD EPYC).", "Our DFT code, r²SCAN DFPT Γ-point phonons, permittivity and Born charges with their ground state (36 atoms, 24 k-points, further k-points of its own for the field's response): 3.0 min on 16 vCPUs (AMD EPYC).", "pydefect, finite-size charge corrections, 45 runs: 1 to 4 s each on 4 vCPUs, summing to 1.8 min.", "Its runs, timed or not, include those on the perfect crystal, and the semilocal search for the defect's structures."]}}